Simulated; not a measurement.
{"formula": "Cr3NiAs4", "space_group": "P2/m", "property": "relaxed structure and formation energy", "method": {"name": "r²SCAN", "program": "dft", "known_error": "On magnetic metals in our tests, it missed measured formation enthalpies by 0.08 eV per atom and volumes by 2% on average. Its competing phases and elements may have used any of our builds. Put on one zero, their energies agreed within 0.13 meV per atom in nine of ten, but about one magnetic run in fifty ended in another state."}, "notes": ["A learned potential took the relaxation's first steps, and DFT finished it. No distortion of lower symmetry was looked for, except any that an order of spins or orbitals brings, so the crystal may be unstable against one.", "The hull is built from a list of measured and predicted phases of these elements, in the same method. Most of those were relaxed by a learned potential and then loosely by DFT, which in a few left the potential's cell as it was.", "In our tests the cohesive energies of 22 transition metals missed by 0.4 eV per atom on average, and a compound carries its elements' errors in proportion.", "The states at the Fermi level are averaged over about 0.1 eV.", "A label such as Cr1 counts that element's sites, in the structure's order.", "r²SCAN puts the magnetic metals Cr, Fe and Co too low in energy beside many of their compounds, so one that has been made can seem unstable, most of all where that element is among its competing phases. In our tests, the formation energies of CoSb, Co₂P, Zr₂Co, HfCo₂, FeGe, FeSi and Cr₃Si lay about 0.1 to 0.2 eV per atom above measured ones, but those of Pt's alloys with Cr or Fe (CrPt₃, FePt, FePt₃ and Fe₃Pt) lay about as far below.", "r²SCAN can give a metal moments that are too large, or that the real one lacks, and can choose the wrong order.", "r²SCAN's large moments on Cr made several metals' volumes over 5% too large in our tests."], "structure": {"cell": {"a": 5.379, "b": 3.711, "c": 6.485, "beta": 90.07}, "sites": [["Cr", "1a", 0, 0, 0], ["Cr", "1d", 0.5, 0, 0], ["Cr", "1f", 0, 0.5, 0.5], ["Ni", "1h", 0.5, 0.5, 0.5], ["As", "2m", 0.2678, 0, 0.3367], ["As", "2n", 0.2553, 0.5, 0.8296]], "relaxed_in": "r²SCAN", "before_relaxation": {"source": "a calculated one, made by putting other elements into a structure from the Materials Project or the Crystallography Open Database and relaxing it with the learned potential PET-OMat", "space_group": "Pm", "cell": {"a": 5.527, "b": 3.545, "c": 6.143, "beta": 90.13}, "sites": [["Cr", "1a", 0, 0, 0], ["Cr", "1a", 0.4955, 0, 0.9073], ["Cr", "1b", 0.0075, 0.5, 0.3971], ["Ni", "1b", 0.5071, 0.5, 0.4991], ["As", "1a", 0.3013, 0, 0.2848], ["As", "1a", 0.7964, 0, 0.6166], ["As", "1b", 0.1972, 0.5, 0.7772], ["As", "1b", 0.7083, 0.5, 0.1149]]}}, "values": {"formation_energy_eV_per_atom": -0.343, "energy_above_hull_meV_per_atom": 35, "cohesive_energy_eV_per_atom": 3.67, "band_gap_eV": 0.0, "states_at_fermi_level_per_eV_per_atom": 0.26, "unenhanced_sommerfeld_coefficient_mJ_per_K2_per_mol_of_atoms": 0.61, "density_g_per_cm3": 6.6, "volume_Å3_per_atom": 16.18, "magnetic_order": "ferrimagnetic", "kind_of_order_is_decided_in_this_method": true, "net_moment_μB_per_formula_unit": 4.38, "dimensions_of_bonding": 3, "is_polar": false, "nearest_neighbours_Å": {"Ni–As": 2.47, "Cr–As": 2.52}, "neighbours": {"Cr1": "6 As (4 at 2.56 and 2 at 2.61 Å) and 2 Cr at 2.69 Å [CrAs₆ octahedron, angles 86 to 94°]", "Cr2": "6 As (2 at 2.52 and 4 at 2.53 Å) and 2 Cr at 2.69 Å [CrAs₆ octahedron, angles 83 to 97°]", "Cr3": "6 As (2 at 2.54 and 4 at 2.58 Å) and 2 Ni at 2.69 Å [CrAs₆ octahedron]", "Ni": "6 As (4 at 2.47 and 2 at 2.51 Å) and 2 Cr at 2.69 Å [NiAs₆ octahedron, angles 83 to 97°]", "As1": "2 Ni at 2.47 Å and 4 Cr (1 at 2.52, 2 at 2.58 and 1 at 2.61 Å)", "As2": "1 Ni at 2.51 Å and 5 Cr (2 at 2.53, 1 at 2.54 and 2 at 2.56 Å)"}, "shortest_distances_of_other_pairs_Å": {"Ni–Ni": 3.71}, "lowest_mixture_of_other_formulas": [{"formula": "CrAs", "space_group": "P6_3/mmc", "share_of_atoms": 0.75, "formation_energy_eV_per_atom": -0.404, "structure_is_from": "the Materials Project"}, {"formula": "Ni11As8", "space_group": "P4_12_12", "share_of_atoms": 0.17, "formation_energy_eV_per_atom": -0.309, "structure_is_from": "the Materials Project"}, {"formula": "NiAs2", "space_group": "Pnnm", "share_of_atoms": 0.08, "formation_energy_eV_per_atom": -0.28, "structure_is_from": "the Materials Project"}], "energy_above_that_mixture_meV_per_atom": 35}, "notes_on_the_results": {"notes": ["The crystal's relaxation began in space group Pm with 8 atoms in the primitive cell, and ended within 0.03 Å of the higher symmetry of space group P2/m.", "Through its 6 As, Cr1 shares faces with 2 Cr, edges with 6 Cr, and corners with 4 Cr (Cr–As–Cr 128°) and 8 Ni. Through its 6 As, Cr2 shares faces with 2 Cr, edges with 2 Cr and 4 Ni, and corners with 12 Cr (Cr–As–Cr 128 to 130°). Through its 6 As, Cr3 shares faces with 2 Ni, edges with 6 Cr, and corners with 8 Cr (Cr–As–Cr 129 to 130°) and 4 Ni. Through its 6 As, Ni shares faces with 2 Cr, edges with 4 Cr and 2 Ni, and corners with 12 Cr.", "The formation energy is relative to antiferromagnetic bcc Cr, ferromagnetic fcc Ni and black As (not its usual form).", "No other structure of this formula was found to lie lower.", "Its electrons could fill whole bands, but these overlap the next by at least 1.81 eV."]}, "run_times": {"relaxation_and_ground_state": ["The learned potential PET-OMat, first guess at the structure, which DFT may not use (8 atoms): 11 s on 4 vCPUs (AMD EPYC).", "r²SCAN single point (8 atoms, 90 k-points, spin-polarised): 19 s on 4 vCPUs (AMD EPYC).", "r²SCAN single point, 39 runs (spin-polarised): from 9 s (8 atoms, 336 k-points, light settings) to 54 s (16 atoms, 180 k-points, light settings) on 16 vCPUs (AMD EPYC), summing to 18 min.", "r²SCAN relaxation, 6 runs (spin-polarised): from 22 s (8 atoms, 280 k-points, 4 steps) to 88 s (8 atoms, 700 k-points, 5 steps) on 16 vCPUs (AMD EPYC), summing to 5.0 min.", "r²SCAN single point with band energies (8 atoms, 672 k-points, bands at 452 k-points, spin-polarised): 36 s on 16 vCPUs (AMD EPYC).", "Together these used 6.3 vCPU-hours."]}}